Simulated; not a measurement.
{"formula": "ZrB2", "space_group": "P6/mmm", "property": "the elastic constants, and the bulk, shear and Young's moduli", "method": {"name": "small strains, starting from the crystal as relaxed in vdW-DF-cx", "program": "VASP 6.6.1", "run_in": "vdW-DF-cx", "as_run": ["VASP strained the relaxed crystal, in vdW-DF-cx."], "in_general": "The cell is strained slightly along each independent direction, its atoms are relaxed, and the elastic constants are read from the stresses, in the ground state's own method and magnetic order. The moduli are Hill's means for a dense polycrystal at 0 K. They say how a perfect crystal gives at first, and nothing of when it yields or breaks. Our DFT code, VASP or ABINIT gives the forces and stresses, and our own scripts fit the constants to them. Outside our DFT code they also relax the atoms, and they correct VASP's stress for its cutoff."}, "notes": ["VASP strained the relaxed crystal, in vdW-DF-cx."], "values": {"bulk_modulus_in_GPa": 245, "shear_modulus_in_GPa": 236, "Young's_modulus_in_GPa": 535}, "structure": {"cell": {"a": 3.165, "c": 3.524}, "sites": [["Zr", "1a", 0, 0, 0], ["B", "2d", "1/3", "2/3", 0.5]], "relaxed_in": "vdW-DF-cx", "starting_structure": "a measured one from the Crystallography Open Database"}, "notes_on_the_results": {"notes": ["Elastic constants in GPa (atoms relaxed under strains of about 2%, x along a and y in the plane of a and b): C₁₁ = 570, C₁₂ = 57.4, C₁₃ = 128, C₃₃ = 440, C₄₄ = 260.", "A polycrystal, by Hill's mean: bulk modulus 245 GPa, shear modulus 236 GPa, Young's modulus 535 GPa, Poisson's ratio 0.14."]}, "run_times": {"this_calculation": ["The learned potential PET-OMat, finite-difference Hessian to precondition DFT's relaxation, 4 runs (3 atoms): 1 to 11 s each on 4 vCPUs (AMD EPYC), summing to 24 s.", "VASP, vdW-DF-cx relaxation in a fixed cell for the elastic constants, 4 runs (3 atoms, 11,109 k-points): from 44 s (1 step) to 4.2 min (2 steps) on 16 vCPUs, summing to 8.9 min.", "Together these used 2.4 vCPU-hours."]}}